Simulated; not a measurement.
{"formula": "KSc5S8", "space_group": "C2/m", "property": "phonon spectrum", "method": {"name": "harmonic phonons by finite displacements in r²SCAN", "program": "Our DFT code for the forces and phonopy 4.13 for the interpolation, with our own scripts for the force constants and sums", "known_error": "In our tests of r²SCAN, 11 of 136 crystals with a measured structure had an imaginary mode, and in 7 crystals whose lowest mode was at 20i to 73i cm⁻¹, VASP's lay within 9 cm⁻¹ of it."}, "notes": ["The force constants are from frozen waves at 6 distinct wavevectors, on a superlattice that is at least 7 Å across.", "The LO–TO splitting is from Born charges and ε∞ found by perturbation theory in our DFT code with r²SCAN.", "The optical frequencies at Γ are without the shift of the longitudinal modes.", "The zone's boundary is listed only where a wave doubles the cell.", "The dispersion's lines are in the reciprocal axes of the conventional cell, and run from Γ up to the wave that doubles the primitive cell. A point with * is interpolated, which is least sure for the lowest branches, and can make a real mode imaginary. At ζ = 0 the longitudinal modes have their shift for that direction. On a superlattice under 10 Å across, a low mode with * can be off by half or more, as one was in our test of HfVGe.", "A negative frequency is an imaginary one.", "Wavevectors q are in the reciprocal axes of the conventional cell.", "The remaining notes are on the crystal's structure and ground state.", "The gap in r²SCAN is typically 20 to 30% too narrow, by our tests."], "caution": "Some of these results are doubtful; see the notes after them.", "values": {"has_imaginary_modes": true, "most_imaginary_frequency_cm-1": -46, "most_imaginary_at": "q = (1/2, 1/2, 0)", "highest_frequency_cm-1": 408, "optical_frequencies_at_gamma_cm-1": [-11, 55, 74, 78, 83, 102, 102, 126, 132, 140, 152, 179, 182, 183, 199, 199, 202, 226, 235, 237, 243, 252, 253, 254, 256, 256, 259, 262, 265, 281, 286, 287, 303, 310, 330, 360, 365, 379, 387], "highest_longitudinal_frequency_at_gamma_cm-1": 408, "frequencies_at_zone_boundary_cm-1": {"q = (1/2, 1/2, 0)": [-46, 59, 107, 115, 117, 120, 132, 135, 138, 158, 162, 164, 168, 186, 189, 202, 203, 205, 212, 212, 221, 228, 232, 234, 254, 257, 260, 270, 281, 282, 286, 294, 301, 303, 307, 309, 310, 321, 322, 346, 346, 355], "q = (1/2, 1/2, 1/2)": [-46, 59, 106, 115, 119, 120, 133, 135, 136, 154, 157, 166, 170, 187, 194, 200, 202, 207, 209, 210, 220, 229, 230, 233, 254, 256, 262, 271, 277, 287, 292, 296, 299, 302, 308, 312, 319, 322, 330, 336, 337, 353], "q = (0, 0, 1/2)": [-4, 39, 46, 52, 62, 66, 83, 86, 98, 104, 107, 132, 140, 156, 173, 184, 189, 195, 198, 205, 209, 234, 237, 242, 252, 253, 254, 256, 258, 265, 273, 274, 280, 286, 302, 315, 340, 347, 352, 370, 379, 403], "q = (1, 0, 1/2)": [24, 28, 46, 52, 66, 78, 86, 86, 90, 106, 115, 132, 140, 156, 158, 178, 184, 200, 206, 207, 220, 231, 234, 244, 245, 253, 253, 254, 255, 264, 266, 283, 285, 290, 316, 322, 339, 340, 365, 368, 379, 383], "q = (1, 0, 0)": [25, 40, 48, 52, 67, 69, 90, 91, 98, 108, 118, 126, 132, 141, 161, 174, 182, 200, 209, 220, 220, 228, 233, 252, 253, 254, 254, 254, 255, 258, 260, 266, 290, 308, 315, 316, 332, 340, 359, 362, 394, 402]}, "dispersion_cm-1": {"(ζ, 0, 0)": {"ζ = 0": [0, 0, 0, 24, 55, 75, 78, 84, 102, 102, 126, 133, 140, 152, 179, 182, 183, 199, 202, 208, 235, 236, 237, 243, 252, 253, 254, 256, 256, 260, 265, 266, 281, 286, 303, 310, 329, 350, 365, 379, 386, 404], "ζ = 1/2*": [23, 28, 29, 54, 54, 75, 76, 83, 100, 105, 122, 132, 141, 146, 170, 177, 182, 200, 206, 210, 228, 234, 234, 250, 253, 253, 254, 254, 255, 260, 262, 265, 287, 295, 309, 314, 328, 348, 363, 367, 392, 403], "ζ = 1": [25, 40, 48, 52, 67, 69, 90, 91, 98, 108, 118, 126, 132, 141, 161, 174, 182, 200, 209, 220, 220, 228, 233, 252, 253, 254, 254, 254, 255, 258, 260, 266, 290, 308, 315, 316, 332, 340, 359, 362, 394, 402]}, "(0, ζ, 0)": {"ζ = 0": [-11, 0, 0, 0, 56, 74, 78, 83, 102, 102, 126, 133, 141, 152, 179, 183, 199, 199, 202, 203, 226, 235, 237, 243, 252, 253, 256, 256, 259, 262, 263, 281, 286, 287, 303, 310, 330, 360, 365, 379, 387, 390], "ζ = 1/2*": [-46, 59, 108, 114, 118, 119, 133, 134, 140, 155, 161, 164, 171, 185, 192, 200, 203, 204, 211, 213, 223, 226, 232, 234, 254, 257, 260, 274, 275, 283, 286, 294, 297, 305, 307, 309, 316, 318, 320, 346, 347, 355], "ζ = 1": [25, 40, 48, 52, 67, 69, 90, 91, 98, 108, 118, 126, 132, 141, 161, 174, 182, 200, 209, 220, 220, 228, 233, 252, 253, 254, 254, 254, 255, 258, 260, 266, 290, 308, 315, 316, 332, 340, 359, 362, 394, 402]}, "(0, 0, ζ)": {"ζ = 0": [-4, 0, 0, 0, 55, 78, 78, 87, 102, 102, 126, 133, 140, 156, 180, 182, 183, 199, 202, 204, 228, 235, 237, 243, 252, 253, 254, 256, 256, 261, 265, 274, 281, 286, 303, 310, 327, 357, 363, 365, 379, 402], "ζ = 1/4*": [-5, 28, 28, 53, 54, 72, 74, 81, 103, 104, 119, 132, 140, 156, 175, 183, 187, 199, 201, 204, 214, 234, 239, 243, 252, 253, 254, 256, 256, 265, 269, 274, 280, 285, 303, 312, 334, 350, 358, 369, 379, 403], "ζ = 1/2": [-4, 39, 46, 52, 62, 66, 83, 86, 98, 104, 107, 132, 140, 156, 173, 184, 189, 195, 198, 205, 209, 234, 237, 242, 252, 253, 254, 256, 258, 265, 273, 274, 280, 286, 302, 315, 340, 347, 352, 370, 379, 403]}}, "density_of_states": {"bin_width_cm-1": 25, "percent_of_modes": [0, 1, 4, 5, 8, 6, 6, 7, 11, 8, 12, 10, 9, 6, 4, 2, 0], "percent_imaginary": 2.0}, "mean_frequency_cm-1": null, "zero_point_energy_meV_per_atom": null, "vibrational_entropy_J_per_K_mol_atoms": null, "isochoric_heat_capacity_J_per_K_mol_atoms": null}, "structure": {"cell": {"a": 19.142, "b": 3.733, "c": 9.166, "beta": 104.95}, "sites": [["K", "2a", 0, 0, 0], ["Sc", "2d", 0, 0.5, 0.5], ["Sc", "4i", 0.1555, 0, 0.4562], ["Sc", "4i", 0.2042, 0, 0.8414], ["S", "4i", 0.0784, 0, 0.6481], ["S", "4i", 0.2674, 0, 0.3503], ["S", "4i", 0.3313, 0, 0.0094], ["S", "4i", 0.4188, 0, 0.6883]], "relaxed_in": "r²SCAN", "starting_structure": "a calculated one from the Alexandria database"}, "ground_state": {"method": "r²SCAN", "program": "our DFT code", "energy_above_hull_meV_per_atom": 13, "magnetic_order": "none"}, "notes_on_the_results": {"notes": ["There are imaginary modes at 4 of the 6 wavevectors that were calculated. The lowest calculated mode is 46i cm⁻¹ at q = (1/2, 1/2, 0). It has 99% of its kinetic energy on K, and moves the atoms mostly along a. K moves furthest. So the crystal would distort at 0 K, unless zero-point motion prevents it. Heat can make such a structure stable, which harmonic phonons can't show.", "The sums over the modes don't count as values, since they need every mode to be real. With every imaginary mode, which is 2.0% of all, taken as a real one of the same size, the sums over the zone give a mean frequency of 216 cm⁻¹, a zero-point energy of 40.2 meV per atom, and at 298 K an entropy of 28.4 and a heat capacity of 22.5 J/(K·mol of atoms)."]}, "run_times": {"this_property": ["Our DFT code, r²SCAN single point, 122 runs: from 9 s (14 atoms, 112 k-points) to 71 s (28 atoms, 56 k-points) on 16 vCPUs, summing to 66 min.", "Our DFT code, r²SCAN DFPT permittivity and Born charges with their ground state (14 atoms, 60 k-points, further k-points of its own for the field's response): 28 s on 16 vCPUs (Intel Xeon).", "phonopy, phonon spectrum and thermal properties from given force constants (14 atoms): 6 s on 4 vCPUs (AMD EPYC).", "phonopy, phonon density of states from given force constants (14 atoms): 3 s on 4 vCPUs (AMD EPYC).", "phonopy, phonon dispersion from given force constants (14 atoms): 2 s on 4 vCPUs (AMD EPYC).", "Together these used 18 vCPU-hours."]}}